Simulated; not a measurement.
{"formula": "Rb2Cd2BiAs", "space_group": "P4mm", "property": "refractive index and optical absorption", "method": {"name": "r²SCAN+rVV10 by independent particles, moved to HSE06's gap, without excitons, local fields, phonons or spin–orbit coupling", "program": "dft", "known_error": "In our test on PbTe, whose gap spin–orbit coupling nearly closes, this method falsely made it a solar cell of 28% efficiency."}, "notes": ["The remaining notes are on the crystal's structure and ground state.", "Without spin–orbit coupling, the gap in r²SCAN+rVV10 of a compound of Pb, Bi or Po can be far wider than the real one, as it is in PbTe and Bi₂Te₃.", "With spin–orbit coupling a gap in r²SCAN+rVV10 is usually too narrow, so it needn't be nearer the real one than the gap without."], "caution": "Some of these results are doubtful; see the notes after them.", "values": {"refractive_index_at_long_wavelengths": 3.41, "electronic_permittivity": 11.6, "refractive_index_at_589_nm": 3.83, "refractive_index_at_589_nm_by_polarisation": {"across c": 3.98, "along c": 3.51}, "birefringence_at_long_wavelengths": 0.58, "birefringence_at_589_nm": 0.468, "abbe_number": null, "onset_of_direct_absorption_at_1_per_μm_eV": 0.46, "onset_above_band_gap_eV": 0.07, "onset_of_direct_absorption_at_10_per_μm_eV": 1.92, "direct_absorption_at_589_nm_per_μm": 18, "efficiency_of_an_ideal_solar_cell_0.5_μm_thick_by_direct_absorption_percent": 8.5}, "structure": {"cell": {"a": 4.771, "c": 8.431}, "sites": [["Rb", "1a", 0, 0, 0], ["Rb", "1b", 0.5, 0.5, 0.303], ["Cd", "2c", 0.5, 0, 0.6727], ["Bi", "1a", 0, 0, 0.4578], ["As", "1b", 0.5, 0.5, 0.8584]], "relaxed_in": "r²SCAN+rVV10", "starting_structure": "a calculated one from the Open Quantum Materials Database"}, "ground_state": {"method": "r²SCAN+rVV10", "program": "dft", "energy_above_hull_meV_per_atom": 22, "magnetic_order": "none"}, "notes_on_the_results": {"notes": ["Spin–orbit coupling takes much of HSE06's gap, so this spectrum, which lacks it, may be far from the real one.", "Every transition is moved up by 0.22 eV, which makes the least direct gap 0.44 eV, as in HSE06. The band gap in HSE06 is 0.38 eV, and without phonons nothing is absorbed between the two.", "The transition across r²SCAN+rVV10's least direct gap, at Γ, is weak: its Kane energy 2|p|²/m is 0.25 eV, as a mean over polarisations (0.37 across c and 0.00 along c). That is summed over the 2 transitions within about 0.03 eV of the lowest. The first transition at that point whose mean Kane energy is 1 eV or more lies 0.06 eV higher.", "Some polarisation reaches 1 per μm at 0.45 eV, and at 1.24 eV all of them do, a spread of 0.79 eV. By axis, it is first reached at 0.45 eV across c and 1.24 eV along c.", "Up to 7 eV, the mean ε₂, smoothed by 0.1 eV, has peaks of 15 at 2.9 eV and 14 at 3.7 eV.", "Light of 589 nm lies above the direct gap, so the index there is the real part of a complex one, which we haven't tested and which can change fast with the wavelength. The mean index rises by 0.3571 from 656 to 486 nm, for an Abbe number of 7.9, which doesn't count, since the crystal absorbs at or near those wavelengths.", "Sunlight (AM1.5G) offers 67.1 mA/cm² above the band gap of 0.38 eV, of which a film 500 nm thick on a mirror, with no reflection at its front, absorbs 65.1 by direct transitions. With only the radiative loss of a perfect absorber with that gap, a film's efficiency would be 8.5%. That is as uncertain as the absorption near the edge.", "The shift exceeds the gap that it corrects, so the strength of the absorption near the edge is uncertain. If p, d or f levels of Bi form a band edge, spin–orbit coupling mixes them, which can brighten a weak or forbidden transition, though not one that parity forbids, and can shrink the spread between polarisations.", "Spin–orbit coupling, which is left out, leaves little or no band gap, and may move the onsets too. A solar cell's efficiency could be far from this one.", "The onsets share the error of HSE06's gap. In our tests on 27 semiconductors to which it gave under 1 eV, HSE06 missed the measured gap by 0.2 eV on average."]}, "run_times": {"this_property": ["HSE06 single point (6 atoms, 72 k-points): 14 s on 16 vCPUs (Intel Xeon).", "HSE06 single point with band energies (6 atoms, 72 k-points, bands at 3 k-points): 32 s on 16 vCPUs (Intel Xeon).", "r²SCAN+rVV10 single point with independent-particle optics (6 atoms, 192 k-points, 48-point k-mesh for the optics, 78 bands, k·p interpolation between the k-points): 41 s on 4 vCPUs (Intel Xeon).", "r²SCAN+rVV10 single point with independent-particle optics (6 atoms, 192 k-points, 1 k-point for the optics, 9 empty bands): 33 s on 4 vCPUs (Intel Xeon).", "Together these used 17 vCPU-minutes."]}}